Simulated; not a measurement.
{"subject": "A step of wet etching: the Si–Si bond of SiHF₂–SiH₃, attacked in water by NH₂O⁻, with 3 further water molecules", "context": "The cluster is a free molecule that stands for one site of silicon, with no lattice to hold it. The etchant is met in alkalis with hydroxylamine. Clusters and etchants are crossed systematically, so this needn't be a workable etch, and one step's rate isn't a film's etch rate.", "cluster_smiles": "F[SiH:1](F)[SiH3:2]", "etchant_smiles": "[O-:3]N", "numbered_atoms": "1 is the centre, 2 leaves it, and 3 or an atom like it attacks. Protons on N, O, S and halogens are free to move, so the names are of the starting forms.", "total_charge": -1, "method": {"search": "A learned potential (OrbMol-v2), with a correction for the solvent that we fitted to DFT, searched at random for the complexes, intermediates and saddles, with protons passing directly or by way of the other molecules. It kept only paths on which the named etchant breaks the named bond, though a water may bind the centre too, and which leave the cluster's other bonds whole. So an attack by another of the molecules, on another bond or on a capping group may be faster. Most of that search ran on a quicker network that we taught to copy the potential, which then refined the lowest. All structures are closed shells, so no path by way of radicals, or of the solid's own electrons and holes, was searched.", "structures_and_vibrations": "B3LYP-D4 in PySCF, in a C-PCM continuum of water with SMD's radii (but at least 2 Å for metals), then converged the lowest candidates, followed each saddle downhill to both its ends by relaxations in short steps, and gave the vibrations, by differences of its forces. Its basis is def2-SVP on H to F, and def2-TZVP on heavier atoms without the main groups' f functions, with diffuse functions on N, chalcogens and halogens. Every structure, vibration and energy here is from DFT or beyond. ", "energies": "Final energies are single points by PySCF, in the def2-TZVPD basis with density fitting, in SMD's continuum of water at 25 °C, with SMD18's radii for Br and I and at least 2 Å for each metal. Elements past Kr have def2's scalar-relativistic core potentials, and there is no other relativity, no spin–orbit coupling and no counterpoise correction. The second continuum is C-PCM, with 1.2 times the van der Waals radii (1.32 Å for H, and at least 2.4 Å for metals) and no surface tensions. The values in a vacuum are on the same structures. There most ions with two or more negative charges don't bind their last electrons, which only the basis holds in. CCSD(T) is a composite estimate of its basis limit in a vacuum, with ωB97M-V's solvation energy added: Hartree–Fock in quadruple zeta, MP2's correlation extrapolated from triple and quadruple zeta (both by PySCF), and Psi4's DLPNO-CCSD(T) less its local MP2 in triple zeta, with its normal cut-offs, but for a tight one on pairs and looser ones on triples. The bases are jun-cc-pV(n+d)Z for H, B to F and Al to Cl, cc-pwCVnZ for the d block, and aug-cc-pwCVnZ less its highest diffuse shell for the heavier p block, with core potentials from Cu on. The d block's outer cores and the heavier p block's d shells are correlated, and other cores are frozen. On 14 small reactions of ours, the local approximation was 0.014 eV (0.6% of their mean size) from canonical CCSD(T) on average, and at most 0.04 eV (3%), and bound every complex a little too weakly.", "charges_and_bond_orders": "Charges, Wiberg's bond orders (both in intrinsic atomic orbitals) and frontier levels are ωB97M-V's in SMD. Atoms are numbered by their lines in that point's own structure, and angles are in degrees.", "free_energies": "A free energy adds to each method's energy the zero-point and thermal terms of a rigid rotor and harmonic oscillator, with Grimme's free-rotor entropy for soft modes, at 1 mol/L. Each state is the lowest arrangement that was found for it, with no symmetry number or entropy of conformers, so values are for one bond. Changes of conformer and of hydrogen bonds, the moves of protons away from an intermediate's centre or within the reactants' and products' complexes, and a metal's uptake of water are all taken to be fast.", "barriers_and_rates": "The barrier is the largest rise in free energy along the path, from the separate reactants, their complex, or any intermediate that is reached before that rise's top. B3LYP-D4, with estimated thermal terms, judges which minima off the path are so reached. But where such a minimum seemed deep enough to raise the barrier, and its way in lay within about 30 kJ/mol of that top, ωB97M-V at 25 °C settles it for all methods. Every method's barrier is along the path that is lowest by ωB97M-V, which needn't be its own lowest. Rates are Eyring's, with no tunnelling or recrossing. The continuum is that of pure water at 25 °C at every temperature, which is a rough stand-in for a hot or concentrated bath, and its own entropy is counted in the energy. Bringing molecules together costs a gas's entropy here, so a barrier from the separate reactants probably grows too fast with temperature, by roughly 15 kJ/mol in 100 K, and these rates give no reliable activation energy."}, "known_errors": "These calculations missed their check against measurements, in every method. On 31 measured rates of molecules in water, ωB97M-V's barriers are 13 kJ/mol (17%) off on average, which is over a hundredfold in rate. It orders 49 of 53 clearly different pairs of molecules' rates rightly, but its differences are about as far off as the measured ones are large. Against 19 etch rates of Si, Ge and their compounds, each taken as one site's barrier, it's 27 kJ/mol (30%) off, and orders only 16 of 21 clear pairs rightly, so it doesn't predict selectivities. Its 22 activation energies are 30 kJ/mol (51%) too low on average. No molecule tested an oxidation, fluoride's attack on Si, or any bond of Si or Ge but Si–O, and nothing tested HfO₂, ZrO₂, a low-k film or any III–V compound but AlN. For Si–Si and Si–H bonds, ωB97M-V's barriers are 4 kJ/mol (5%) off on average against five etch rates of silicon, in baths with no oxidant. In our own tests, three new searches in place of the one, with an earlier and less thorough way of following them up, moved 102 barriers by 4 kJ/mol (6%) on average, 13 of them by over 10, and by at most 26. Converging and vibrating the structures again in a triple-zeta basis on every atom moved 21 smaller cases' barriers by 1.2 kJ/mol (1.4%) on average, and by at most 4. The forces leave out the grid's response. Adding it, on a finer grid, moved 34 structures' free energies by 0.3 kJ/mol on average (0.4% of a typical barrier), and by at most 3.", "separate_reactants": {"about": "The zero of every level is the cluster alone at 1 mol/L, and the etchant together with its waters at 1 mol/L, each in the continuum. The etchant's waters are arranged as in a further search, for forms with fewer hydrogen bonds, whose softer vibrations lower the free energy. ", "cluster": {"centre": "Si2", "centre's_charge": 1.35, "centre's_neighbours": [{"atoms": "Si2–Si4", "group": "SiH₃, which leaves", "length_ang": 2.346, "bond_order": 0.95, "charge": 0.35}, {"atoms": "Si2–F1", "group": "F", "length_ang": 1.621, "bond_order": 0.63, "charge": -0.59, "hydrogen_bonds_accepted": 0, "angle_from_the_leaving_atom": 110}, {"atoms": "Si2–F3", "group": "F", "length_ang": 1.621, "bond_order": 0.63, "charge": -0.59, "hydrogen_bonds_accepted": 0, "angle_from_the_leaving_atom": 109}, {"atoms": "Si2–H5", "group": "H", "length_ang": 1.476, "bond_order": 0.89, "charge": -0.18, "angle_from_the_leaving_atom": 119}], "highest_filled_eV": -10.514, "lowest_empty_eV": 1.002}, "etchant_with_its_waters": {"molecules": "H₂NO⁻ + 3 H₂O", "highest_filled_eV": -8.154, "imaginary_modes_counted_as_real_per_cm": ["20i"]}}, "mechanism": "associative: the centre takes a new group, and the bond breaks afterwards", "lowest_path_found": [{"point": "held point 1", "what": "No lower saddle was found for this part, in which Si2–O5 forms. In its place this is the structure relaxed with Si2–O5 held apart, from which DFT falls to the bonded side when it's let go.", "force_left_on_that_bond_eV_per_ang": 0.14, "free_energy_at_25_C_kJ_per_mol": {"ωB97M-V": 31.4, "PBE0-D3(BJ)": 32.7, "r²SCAN-D4": 29.3, "LC-ωPBE-D3(BJ)": 33.6, "CCSD(T)": 34.9, "ωB97M-V in C-PCM": 40.5}, "energy_without_thermal_terms_by_ωB97M-V_kJ_per_mol": -27.6, "centre": "Si2", "centre's_charge": 1.32, "centre's_neighbours": [{"atoms": "Si2–Si4", "group": "SiH₃, which leaves", "length_ang": 2.346, "bond_order": 0.95, "charge": 0.35}, {"atoms": "Si2–F1", "group": "F", "length_ang": 1.627, "bond_order": 0.62, "charge": -0.59, "hydrogen_bonds_accepted": 0, "angle_from_the_leaving_atom": 107}, {"atoms": "Si2–F3", "group": "F", "length_ang": 1.628, "bond_order": 0.61, "charge": -0.58, "hydrogen_bonds_accepted": 0, "angle_from_the_leaving_atom": 110}, {"atoms": "Si2–O5", "group": "O(N)", "length_ang": 3.365, "bond_order": 0.04, "charge": -0.7, "hydrogen_bonds_accepted": 2, "angle_from_the_leaving_atom": 82}, {"atoms": "Si2–H10", "group": "H", "length_ang": 1.47, "bond_order": 0.89, "charge": -0.17, "angle_from_the_leaving_atom": 122}]}, {"point": "intermediate 1", "what": "an adduct", "molecules": "Si₂H₆NOF₂⁻ + 3 H₂O", "free_energy_at_25_C_kJ_per_mol": {"ωB97M-V": -57.0, "PBE0-D3(BJ)": -49.8, "r²SCAN-D4": -53.7, "LC-ωPBE-D3(BJ)": -52.2, "CCSD(T)": -51.2, "ωB97M-V in C-PCM": -56.1}, "energy_without_thermal_terms_by_ωB97M-V_kJ_per_mol": -128.2, "centre": "Si2", "centre's_charge": 1.31, "centre's_neighbours": [{"atoms": "Si2–Si4", "group": "SiH₃, which leaves", "length_ang": 2.361, "bond_order": 0.9, "charge": 0.28}, {"atoms": "Si2–F1", "group": "F", "length_ang": 1.738, "bond_order": 0.46, "charge": -0.66, "hydrogen_bonds_accepted": 0, "angle_from_the_leaving_atom": 88}, {"atoms": "Si2–F3", "group": "F", "length_ang": 1.665, "bond_order": 0.57, "charge": -0.61, "hydrogen_bonds_accepted": 0, "angle_from_the_leaving_atom": 120}, {"atoms": "Si2–O5", "group": "O(N)", "length_ang": 1.816, "bond_order": 0.51, "charge": -0.61, "hydrogen_bonds_accepted": 2, "angle_from_the_leaving_atom": 89}, {"atoms": "Si2–H10", "group": "H", "length_ang": 1.489, "bond_order": 0.84, "charge": -0.23, "angle_from_the_leaving_atom": 129}]}, {"point": "saddle 1", "what": "Between the two ends of its descents, Si2–O7 forms.", "unstable_mode_per_cm": "56i", "that_mode_mostly_changes": ["Si2–O7"], "free_energy_at_25_C_kJ_per_mol": {"ωB97M-V": -13.3, "PBE0-D3(BJ)": -2.1, "r²SCAN-D4": -6.3, "LC-ωPBE-D3(BJ)": -6.2, "CCSD(T)": -0.2, "ωB97M-V in C-PCM": -16.5}, "energy_without_thermal_terms_by_ωB97M-V_kJ_per_mol": -83.7, "note": "By ωB97M-V, with the thermal terms, it lies under a neighbouring minimum, and so is no barrier from that side.", "centre": "Si2", "centre's_charge": 1.34, "centre's_neighbours": [{"atoms": "Si2–Si4", "group": "SiH₃, which leaves", "length_ang": 2.379, "bond_order": 0.83, "charge": 0.23}, {"atoms": "Si2–F1", "group": "F", "length_ang": 1.698, "bond_order": 0.5, "charge": -0.65, "hydrogen_bonds_accepted": 0, "angle_from_the_leaving_atom": 96}, {"atoms": "Si2–F3", "group": "F", "length_ang": 1.734, "bond_order": 0.47, "charge": -0.67, "hydrogen_bonds_accepted": 0, "angle_from_the_leaving_atom": 92}, {"atoms": "Si2–O5", "group": "O(N)", "length_ang": 1.843, "bond_order": 0.47, "charge": -0.64, "hydrogen_bonds_accepted": 1, "angle_from_the_leaving_atom": 86}, {"atoms": "Si2–O7", "group": "OH₂", "length_ang": 2.268, "bond_order": 0.22, "charge": -0.77, "hydrogen_bonds_accepted": 0, "angle_from_the_leaving_atom": 89}, {"atoms": "Si2–H10", "group": "H", "length_ang": 1.495, "bond_order": 0.79, "charge": -0.27, "angle_from_the_leaving_atom": 166}]}, {"point": "intermediate 2", "what": "an adduct", "molecules": "Si₂H₈NO₂F₂⁻ + 2 H₂O", "free_energy_at_25_C_kJ_per_mol": {"ωB97M-V": -8.2, "PBE0-D3(BJ)": 0.8, "r²SCAN-D4": -7.1, "LC-ωPBE-D3(BJ)": -0.8, "CCSD(T)": 5.2, "ωB97M-V in C-PCM": -14.1}, "energy_without_thermal_terms_by_ωB97M-V_kJ_per_mol": -88.4, "centre": "Si2", "centre's_charge": 1.32, "centre's_neighbours": [{"atoms": "Si2–Si4", "group": "SiH₃, which leaves", "length_ang": 2.4, "bond_order": 0.82, "charge": 0.22}, {"atoms": "Si2–F1", "group": "F", "length_ang": 1.738, "bond_order": 0.46, "charge": -0.67, "hydrogen_bonds_accepted": 0, "angle_from_the_leaving_atom": 93}, {"atoms": "Si2–F3", "group": "F", "length_ang": 1.794, "bond_order": 0.41, "charge": -0.64, "hydrogen_bonds_accepted": 1, "angle_from_the_leaving_atom": 93}, {"atoms": "Si2–O5", "group": "O(N)", "length_ang": 1.792, "bond_order": 0.54, "charge": -0.68, "hydrogen_bonds_accepted": 0, "angle_from_the_leaving_atom": 89}, {"atoms": "Si2–O7", "group": "OH₂", "length_ang": 1.974, "bond_order": 0.36, "charge": -0.73, "hydrogen_bonds_accepted": 0, "angle_from_the_leaving_atom": 175}, {"atoms": "Si2–H10", "group": "H", "length_ang": 1.514, "bond_order": 0.78, "charge": -0.3, "angle_from_the_leaving_atom": 99}]}, {"point": "saddle 2", "what": "Between the two ends of its descents, H16 moves from O7 to N6.", "unstable_mode_per_cm": "880i", "that_mode_mostly_changes": ["N6–H16", "O7–H16"], "free_energy_at_25_C_kJ_per_mol": {"ωB97M-V": -8.9, "PBE0-D3(BJ)": -6.0, "r²SCAN-D4": -14.8, "LC-ωPBE-D3(BJ)": -6.7, "CCSD(T)": 7.8, "ωB97M-V in C-PCM": -13.3}, "energy_without_thermal_terms_by_ωB97M-V_kJ_per_mol": -81.9, "note": "By ωB97M-V, with the thermal terms, it lies under a neighbouring minimum, and so is no barrier from that side.", "centre": "Si2", "centre's_charge": 1.33, "centre's_neighbours": [{"atoms": "Si2–Si4", "group": "SiH₃, which leaves", "length_ang": 2.418, "bond_order": 0.81, "charge": 0.18}, {"atoms": "Si2–F1", "group": "F", "length_ang": 1.743, "bond_order": 0.45, "charge": -0.67, "hydrogen_bonds_accepted": 0, "angle_from_the_leaving_atom": 90}, {"atoms": "Si2–F3", "group": "F", "length_ang": 1.796, "bond_order": 0.41, "charge": -0.64, "hydrogen_bonds_accepted": 1, "angle_from_the_leaving_atom": 91}, {"atoms": "Si2–O5", "group": "O(N)", "length_ang": 1.839, "bond_order": 0.5, "charge": -0.67, "hydrogen_bonds_accepted": 0, "angle_from_the_leaving_atom": 179}, {"atoms": "Si2–O7", "group": "OH₂", "length_ang": 1.874, "bond_order": 0.44, "charge": -0.8, "hydrogen_bonds_accepted": 0, "angle_from_the_leaving_atom": 93}, {"atoms": "Si2–H10", "group": "H", "length_ang": 1.521, "bond_order": 0.77, "charge": -0.29, "angle_from_the_leaving_atom": 95}], "other_changing_bonds": [{"atoms": "N6–H16", "length_ang": 1.314, "bond_order": 0.4}, {"atoms": "O7–H16", "length_ang": 1.177, "bond_order": 0.45}]}, {"point": "intermediate 3", "what": "an adduct", "molecules": "Si₂H₈NO₂F₂⁻ + 2 H₂O", "free_energy_at_25_C_kJ_per_mol": {"ωB97M-V": -27.6, "PBE0-D3(BJ)": -20.9, "r²SCAN-D4": -25.9, "LC-ωPBE-D3(BJ)": -23.4, "CCSD(T)": -11.8, "ωB97M-V in C-PCM": -32.1}, "energy_without_thermal_terms_by_ωB97M-V_kJ_per_mol": -111.2, "centre": "Si2", "centre's_charge": 1.37, "centre's_neighbours": [{"atoms": "Si2–Si4", "group": "SiH₃, which leaves", "length_ang": 2.403, "bond_order": 0.78, "charge": 0.19}, {"atoms": "Si2–F1", "group": "F", "length_ang": 1.779, "bond_order": 0.43, "charge": -0.68, "hydrogen_bonds_accepted": 0, "angle_from_the_leaving_atom": 87}, {"atoms": "Si2–F3", "group": "F", "length_ang": 1.744, "bond_order": 0.45, "charge": -0.67, "hydrogen_bonds_accepted": 0, "angle_from_the_leaving_atom": 93}, {"atoms": "Si2–O5", "group": "O(N)", "length_ang": 1.885, "bond_order": 0.45, "charge": -0.64, "hydrogen_bonds_accepted": 0, "angle_from_the_leaving_atom": 87}, {"atoms": "Si2–O7", "group": "OH", "length_ang": 1.818, "bond_order": 0.49, "charge": -0.92, "hydrogen_bonds_accepted": 1, "angle_from_the_leaving_atom": 94}, {"atoms": "Si2–H10", "group": "H", "length_ang": 1.529, "bond_order": 0.72, "charge": -0.32, "angle_from_the_leaving_atom": 173}]}, {"point": "saddle 3", "what": "Between the two ends of its descents, Si2–Si4 breaks.", "unstable_mode_per_cm": "131i", "that_mode_mostly_changes": ["Si2–Si4"], "free_energy_at_25_C_kJ_per_mol": {"ωB97M-V": -15.3, "PBE0-D3(BJ)": -7.3, "r²SCAN-D4": -14.8, "LC-ωPBE-D3(BJ)": 0.6, "CCSD(T)": 1.3, "ωB97M-V in C-PCM": -21.9}, "energy_without_thermal_terms_by_ωB97M-V_kJ_per_mol": -98.3, "centre": "Si2", "centre's_charge": 1.57, "centre's_neighbours": [{"atoms": "Si2–Si4", "group": "SiH₃, which leaves", "length_ang": 2.933, "bond_order": 0.36, "charge": -0.15}, {"atoms": "Si2–F1", "group": "F", "length_ang": 1.717, "bond_order": 0.48, "charge": -0.66, "hydrogen_bonds_accepted": 0, "angle_from_the_leaving_atom": 91}, {"atoms": "Si2–F3", "group": "F", "length_ang": 1.712, "bond_order": 0.48, "charge": -0.66, "hydrogen_bonds_accepted": 0, "angle_from_the_leaving_atom": 86}, {"atoms": "Si2–O5", "group": "O(N)", "length_ang": 1.8, "bond_order": 0.53, "charge": -0.62, "hydrogen_bonds_accepted": 0, "angle_from_the_leaving_atom": 88}, {"atoms": "Si2–O7", "group": "OH", "length_ang": 1.721, "bond_order": 0.6, "charge": -0.89, "hydrogen_bonds_accepted": 1, "angle_from_the_leaving_atom": 174}, {"atoms": "Si2–H10", "group": "H", "length_ang": 1.494, "bond_order": 0.77, "charge": -0.26, "angle_from_the_leaving_atom": 71}]}, {"point": "intermediate 4", "what": "an intermediate with the bond broken and a new group on the centre", "molecules": "SiH₅NO₂F₂ + SiH₃⁻ + 2 H₂O", "free_energy_at_25_C_kJ_per_mol": {"ωB97M-V": -50.8, "PBE0-D3(BJ)": -42.5, "r²SCAN-D4": -47.8, "LC-ωPBE-D3(BJ)": -32.5, "CCSD(T)": -41.4, "ωB97M-V in C-PCM": -60.2}, "energy_without_thermal_terms_by_ωB97M-V_kJ_per_mol": -122.1, "centre": "Si2", "centre's_charge": 1.72, "centre's_neighbours": [{"atoms": "Si2–Si4", "group": "SiH₃, which leaves", "length_ang": 5.573, "bond_order": 0, "charge": -0.29}, {"atoms": "Si2–F1", "group": "F", "length_ang": 1.711, "bond_order": 0.48, "charge": -0.66, "hydrogen_bonds_accepted": 0, "angle_from_the_leaving_atom": 90}, {"atoms": "Si2–F3", "group": "F", "length_ang": 1.715, "bond_order": 0.48, "charge": -0.66, "hydrogen_bonds_accepted": 0, "angle_from_the_leaving_atom": 87}, {"atoms": "Si2–O5", "group": "O(N)", "length_ang": 1.732, "bond_order": 0.61, "charge": -0.62, "hydrogen_bonds_accepted": 0, "angle_from_the_leaving_atom": 16}, {"atoms": "Si2–O7", "group": "OH", "length_ang": 1.681, "bond_order": 0.69, "charge": -0.88, "hydrogen_bonds_accepted": 1, "angle_from_the_leaving_atom": 133}, {"atoms": "Si2–H10", "group": "H", "length_ang": 1.477, "bond_order": 0.82, "charge": -0.26, "angle_from_the_leaving_atom": 105}]}, {"point": "saddle 4", "what": "Between the two ends of its descents, H15 moves from N6 to Si4.", "unstable_mode_per_cm": "1109i", "that_mode_mostly_changes": ["N6–H15", "Si4–H15"], "free_energy_at_25_C_kJ_per_mol": {"ωB97M-V": -46.9, "PBE0-D3(BJ)": -41.8, "r²SCAN-D4": -52.5, "LC-ωPBE-D3(BJ)": -32.6, "CCSD(T)": -35.8, "ωB97M-V in C-PCM": -56.0}, "energy_without_thermal_terms_by_ωB97M-V_kJ_per_mol": -108.1, "centre": "Si2", "centre's_charge": 1.72, "centre's_neighbours": [{"atoms": "Si2–Si4", "group": "SiH₃, which leaves", "length_ang": 5.408, "bond_order": 0, "charge": -0.06}, {"atoms": "Si2–F1", "group": "F", "length_ang": 1.718, "bond_order": 0.48, "charge": -0.67, "hydrogen_bonds_accepted": 0, "angle_from_the_leaving_atom": 89}, {"atoms": "Si2–F3", "group": "F", "length_ang": 1.714, "bond_order": 0.48, "charge": -0.66, "hydrogen_bonds_accepted": 0, "angle_from_the_leaving_atom": 89}, {"atoms": "Si2–O5", "group": "O(N)", "length_ang": 1.72, "bond_order": 0.63, "charge": -0.64, "hydrogen_bonds_accepted": 0, "angle_from_the_leaving_atom": 13}, {"atoms": "Si2–O7", "group": "OH", "length_ang": 1.686, "bond_order": 0.68, "charge": -0.88, "hydrogen_bonds_accepted": 1, "angle_from_the_leaving_atom": 131}, {"atoms": "Si2–H10", "group": "H", "length_ang": 1.479, "bond_order": 0.82, "charge": -0.26, "angle_from_the_leaving_atom": 107}], "other_changing_bonds": [{"atoms": "Si4–H15", "length_ang": 1.901, "bond_order": 0.5}, {"atoms": "N6–H15", "length_ang": 1.28, "bond_order": 0.44}], "other_imaginary_modes_counted_as_real_per_cm": ["62i"]}, {"point": "the products' complex", "molecules": "SiH₄NO₂F₂⁻ + SiH₄ + 2 H₂O", "free_energy_at_25_C_kJ_per_mol": {"ωB97M-V": -163.7, "PBE0-D3(BJ)": -137.8, "r²SCAN-D4": -153.5, "LC-ωPBE-D3(BJ)": -148.7, "CCSD(T)": -155.9, "ωB97M-V in C-PCM": -166.4}, "energy_without_thermal_terms_by_ωB97M-V_kJ_per_mol": -235.0, "centre": "Si2", "centre's_charge": 1.71, "centre's_neighbours": [{"atoms": "Si2–Si4", "group": "SiH₄, which leaves", "length_ang": 4.606, "bond_order": 0, "charge": 0.57}, {"atoms": "Si2–F1", "group": "F", "length_ang": 1.726, "bond_order": 0.47, "charge": -0.67, "hydrogen_bonds_accepted": 0}, {"atoms": "Si2–F3", "group": "F", "length_ang": 1.721, "bond_order": 0.47, "charge": -0.66, "hydrogen_bonds_accepted": 0}, {"atoms": "Si2–O5", "group": "O(N)", "length_ang": 1.701, "bond_order": 0.66, "charge": -0.66, "hydrogen_bonds_accepted": 0}, {"atoms": "Si2–O7", "group": "OH", "length_ang": 1.687, "bond_order": 0.68, "charge": -0.89, "hydrogen_bonds_accepted": 1}, {"atoms": "Si2–H10", "group": "H", "length_ang": 1.482, "bond_order": 0.81, "charge": -0.26}]}], "barrier": {"at_25_C_kJ_per_mol": {"ωB97M-V": 48.8, "PBE0-D3(BJ)": 50.6, "r²SCAN-D4": 47.4, "LC-ωPBE-D3(BJ)": 57.8, "CCSD(T)": 59.0, "ωB97M-V in C-PCM": 42.8}, "range_over_the_methods_kJ_per_mol": 16.2, "that_range_as_percent_of_ωB97M-V's_barrier": 33, "by_ωB97M-V_it_runs": "from intermediate 1 to intermediate 2", "its_parts_by_ωB97M-V_kJ_per_mol": {"energy_in_a_vacuum": 69.8, "the_continuum": -30.1, "zero_point_energy": 2.7, "thermal_enthalpy": -4.0, "minus_T_times_entropy": 10.4}, "the_same_rise_by_the_structures'_B3LYP-D4_kJ_per_mol": 54.7}, "rates": [{"celsius": 25, "barrier_by_ωB97M-V_kJ_per_mol": 48.8, "log10_of_the_rate_per_second_with_1_mol_per_L_of_etchant": {"ωB97M-V": 4.2, "PBE0-D3(BJ)": 3.9, "r²SCAN-D4": 4.5, "LC-ωPBE-D3(BJ)": 2.7, "CCSD(T)": 2.5, "ωB97M-V in C-PCM": 5.3}}, {"celsius": 80, "barrier_by_ωB97M-V_kJ_per_mol": 50.3, "log10_of_the_rate_per_second_with_1_mol_per_L_of_etchant": {"ωB97M-V": 5.4, "PBE0-D3(BJ)": 5.2, "r²SCAN-D4": 5.7, "LC-ωPBE-D3(BJ)": 4.2, "CCSD(T)": 3.8, "ωB97M-V in C-PCM": 5.4}}], "no_reactants'_complex": "By ωB97M-V at 25 °C, the lowest that was found lies above both the separate reactants and a saddle or held point that leads on from it, so it's left out, and the path starts from the separate reactants.", "another_path": {"mechanism": "associative: the centre takes a new group, and the bond breaks afterwards", "points": [{"point": "held point 2", "what": "No lower saddle was found for this part, in which Si2–O9 forms and H21 moves from O9 to N6. In its place this is the structure relaxed with Si2–O9 held apart, from which DFT falls to the bonded side when it's let go.", "force_left_on_that_bond_eV_per_ang": 0.12, "free_energy_at_25_C_kJ_per_mol": {"ωB97M-V": 40.1, "PBE0-D3(BJ)": 41.2, "r²SCAN-D4": 37.5, "LC-ωPBE-D3(BJ)": 43.3, "CCSD(T)": 44.5, "ωB97M-V in C-PCM": 44.6}, "energy_without_thermal_terms_by_ωB97M-V_kJ_per_mol": -23.0, "centre": "Si2", "centre's_charge": 1.33, "centre's_neighbours": [{"atoms": "Si2–Si4", "group": "SiH₃, which leaves", "length_ang": 2.349, "bond_order": 0.95, "charge": 0.35}, {"atoms": "Si2–F1", "group": "F", "length_ang": 1.625, "bond_order": 0.62, "charge": -0.59, "hydrogen_bonds_accepted": 0, "angle_from_the_leaving_atom": 109}, {"atoms": "Si2–F3", "group": "F", "length_ang": 1.62, "bond_order": 0.63, "charge": -0.58, "hydrogen_bonds_accepted": 0, "angle_from_the_leaving_atom": 110}, {"atoms": "Si2–O9", "group": "OH₂", "length_ang": 3.366, "bond_order": 0, "charge": -0.86, "hydrogen_bonds_accepted": 0, "angle_from_the_leaving_atom": 67}, {"atoms": "Si2–H10", "group": "H", "length_ang": 1.472, "bond_order": 0.88, "charge": -0.18, "angle_from_the_leaving_atom": 120}]}, {"point": "intermediate 5", "what": "an adduct", "molecules": "Si₂H₅OF₂⁻ + H₃NO + 2 H₂O", "free_energy_at_25_C_kJ_per_mol": {"ωB97M-V": -60.7, "PBE0-D3(BJ)": -53.1, "r²SCAN-D4": -54.4, "LC-ωPBE-D3(BJ)": -57.1, "CCSD(T)": -51.8, "ωB97M-V in C-PCM": -60.0}, "energy_without_thermal_terms_by_ωB97M-V_kJ_per_mol": -144.0, "centre": "Si2", "centre's_charge": 1.31, "centre's_neighbours": [{"atoms": "Si2–Si4", "group": "SiH₃, which leaves", "length_ang": 2.359, "bond_order": 0.91, "charge": 0.27}, {"atoms": "Si2–F1", "group": "F", "length_ang": 1.765, "bond_order": 0.43, "charge": -0.64, "hydrogen_bonds_accepted": 1, "angle_from_the_leaving_atom": 89}, {"atoms": "Si2–F3", "group": "F", "length_ang": 1.779, "bond_order": 0.43, "charge": -0.66, "hydrogen_bonds_accepted": 1, "angle_from_the_leaving_atom": 92}, {"atoms": "Si2–O7", "group": "OH", "length_ang": 1.703, "bond_order": 0.67, "charge": -0.87, "hydrogen_bonds_accepted": 1, "angle_from_the_leaving_atom": 120}, {"atoms": "Si2–H10", "group": "H", "length_ang": 1.484, "bond_order": 0.86, "charge": -0.22, "angle_from_the_leaving_atom": 122}]}, {"point": "saddle 5", "what": "Between the two ends of its descents, Si2–O5 forms.", "unstable_mode_per_cm": "48i", "that_mode_mostly_changes": ["Si2–O5"], "free_energy_at_25_C_kJ_per_mol": {"ωB97M-V": -17.6, "PBE0-D3(BJ)": -8.2, "r²SCAN-D4": -13.7, "LC-ωPBE-D3(BJ)": -11.7, "CCSD(T)": 0.5, "ωB97M-V in C-PCM": -17.8}, "energy_without_thermal_terms_by_ωB97M-V_kJ_per_mol": -99.5, "centre": "Si2", "centre's_charge": 1.35, "centre's_neighbours": [{"atoms": "Si2–Si4", "group": "SiH₃, which leaves", "length_ang": 2.375, "bond_order": 0.83, "charge": 0.23}, {"atoms": "Si2–F1", "group": "F", "length_ang": 1.733, "bond_order": 0.46, "charge": -0.67, "hydrogen_bonds_accepted": 0, "angle_from_the_leaving_atom": 92}, {"atoms": "Si2–F3", "group": "F", "length_ang": 1.807, "bond_order": 0.4, "charge": -0.67, "hydrogen_bonds_accepted": 1, "angle_from_the_leaving_atom": 88}, {"atoms": "Si2–O5", "group": "O(N)", "length_ang": 2.242, "bond_order": 0.24, "charge": -0.64, "hydrogen_bonds_accepted": 1, "angle_from_the_leaving_atom": 78}, {"atoms": "Si2–O7", "group": "OH", "length_ang": 1.737, "bond_order": 0.59, "charge": -0.97, "hydrogen_bonds_accepted": 0, "angle_from_the_leaving_atom": 101}, {"atoms": "Si2–H10", "group": "H", "length_ang": 1.498, "bond_order": 0.79, "charge": -0.28, "angle_from_the_leaving_atom": 159}]}, "intermediate 3", "saddle 3", "intermediate 4", "saddle 4", "the products' complex"], "barrier_at_25_C_kJ_per_mol": {"ωB97M-V": 45.4, "PBE0-D3(BJ)": 45.8, "r²SCAN-D4": 40.6, "LC-ωPBE-D3(BJ)": 57.8, "CCSD(T)": 53.1, "ωB97M-V in C-PCM": 44.6}}, "ways_into_side_wells": [{"from": "intermediate 5", "to": "intermediate 1", "point": "saddle 6", "what": "Between the two ends of its descents, Si2–O5 forms, Si2–O7 breaks, H16 moves from O5 to O8, H18 moves from O8 to O9 and H21 moves from O9 to O7.", "unstable_mode_per_cm": "931i", "that_mode_mostly_changes": ["O8–H18", "O9–H18"], "free_energy_at_25_C_kJ_per_mol": {"ωB97M-V": 20.0, "PBE0-D3(BJ)": 20.1, "r²SCAN-D4": 8.0, "LC-ωPBE-D3(BJ)": 20.2, "CCSD(T)": 42.9, "ωB97M-V in C-PCM": 15.8}, "energy_without_thermal_terms_by_ωB97M-V_kJ_per_mol": -46.4, "centre": "Si2", "centre's_charge": 1.34, "centre's_neighbours": [{"atoms": "Si2–Si4", "group": "SiH₃, which leaves", "length_ang": 2.404, "bond_order": 0.78, "charge": 0.2}, {"atoms": "Si2–F1", "group": "F", "length_ang": 1.762, "bond_order": 0.44, "charge": -0.68, "hydrogen_bonds_accepted": 0, "angle_from_the_leaving_atom": 90}, {"atoms": "Si2–F3", "group": "F", "length_ang": 1.751, "bond_order": 0.45, "charge": -0.68, "hydrogen_bonds_accepted": 0, "angle_from_the_leaving_atom": 90}, {"atoms": "Si2–O5", "group": "O(N)", "length_ang": 1.886, "bond_order": 0.44, "charge": -0.58, "hydrogen_bonds_accepted": 1, "angle_from_the_leaving_atom": 89}, {"atoms": "Si2–O7", "group": "OH", "length_ang": 1.864, "bond_order": 0.47, "charge": -0.85, "hydrogen_bonds_accepted": 1, "angle_from_the_leaving_atom": 90}, {"atoms": "Si2–H10", "group": "H", "length_ang": 1.515, "bond_order": 0.75, "charge": -0.3, "angle_from_the_leaving_atom": 178}], "other_changing_bonds": [{"atoms": "O5–H16", "length_ang": 1.364, "bond_order": 0.28}, {"atoms": "O7–H21", "length_ang": 1.374, "bond_order": 0.29}, {"atoms": "O8–H16", "length_ang": 1.091, "bond_order": 0.56}, {"atoms": "O8–H18", "length_ang": 1.217, "bond_order": 0.41}, {"atoms": "O9–H18", "length_ang": 1.2, "bond_order": 0.43}, {"atoms": "O9–H21", "length_ang": 1.09, "bond_order": 0.56}]}], "net_reaction": {"about": "That bond's reaction with the neutral reagent, between separate molecules in the continuum with no explicit water, each at 1 mol/L but for water, which is pure. Against eight measured equilibria, ωB97M-V's net reactions are 28 kJ/mol (109%) too favourable for the four in which HF replaces a borate's OH, and 6 (47%) off on average for the rest.", "smiles": "F[SiH](F)[SiH3] + NO >> NO[SiH](F)F + [SiH4]", "free_energy_at_25_C_kJ_per_mol": {"ωB97M-V": -117.1, "PBE0-D3(BJ)": -96.1, "r²SCAN-D4": -113.1, "LC-ωPBE-D3(BJ)": -100.9, "CCSD(T)": -115.2, "ωB97M-V in C-PCM": -118.8}, "energy_without_thermal_terms_by_ωB97M-V_kJ_per_mol": -114.5}, "other_saddles_or_held_points": {"about": "These are the structures' own B3LYP-D4 energies, with no thermal terms, above the separate reactants. None is on the paths above.", "list": [{"between": ["the products' complex", "an intermediate with the bond broken and a new group on the centre"], "is_a_saddle": true, "energy_kJ_per_mol": -44.5, "changing_bonds_ang": ["Si–H 2.04", "O–H 1.20", "O–H 1.22", "O–H 1.10"]}, {"between": ["intermediate 5", "a side reaction's product"], "is_a_saddle": true, "energy_kJ_per_mol": -38.5, "changing_bonds_ang": ["Si–Si 3.21", "Si–H 2.63"]}, {"between": ["intermediate 5", "an intermediate with the bond broken and a new group on the centre"], "is_a_saddle": true, "energy_kJ_per_mol": -16.7, "changing_bonds_ang": ["Si–Si 2.98", "Si–O 2.73"]}]}, "starts_in_the_search": 7710, "series": ["Si–SiH₃, with H or F on the centre, in which what changes is the number of F groups on the centre", "SiHF₂–SiH₃ with each etchant"], "structures_ang": {"the separate cluster": ["F 0.744 1.172 1.769", "Si -0.167 1.025 0.436", "F 0.447 2.118 -0.592", "Si 0.087 -1.126 -0.465", "H -1.520 1.492 0.795", "H -0.664 -1.192 -1.743", "H 1.530 -1.375 -0.700", "H -0.457 -2.113 0.500"], "held point 1": ["F -2.640 -0.887 2.386", "Si -1.507 -0.601 1.253", "F -0.147 -1.151 1.962", "Si -1.401 1.726 0.980", "O 0.622 -0.554 -1.353", "N 1.635 0.440 -1.199", "O 1.374 -2.729 -0.214", "O -1.554 0.520 -2.212", "O 2.402 0.440 1.401", "H -1.825 -1.511 0.142", "H -0.302 2.146 0.088", "H -2.708 2.187 0.450", "H -1.195 2.303 2.334", "H 2.337 0.288 -1.933", "H 1.212 1.347 -1.429", "H 1.074 -1.847 -0.647", "H 1.158 -2.624 0.723", "H -1.736 0.121 -3.074", "H -0.688 0.075 -1.892", "H 1.741 -0.135 1.815", "H 2.149 0.446 0.417"], "intermediate 1": ["F -0.277 -0.155 -3.738", "Si -0.142 0.181 -2.038", "F -1.660 0.864 -2.047", "Si 0.092 -2.143 -1.690", "O -0.006 0.444 -0.247", "N -0.033 1.796 0.222", "O 1.853 -0.546 1.595", "O 0.521 1.639 2.928", "O -1.813 -0.796 1.406", "H 0.916 1.199 -2.289", "H 0.331 -2.582 -0.289", "H -1.136 -2.844 -2.167", "H 1.222 -2.667 -2.510", "H 0.684 2.308 -0.307", "H -0.934 2.194 -0.065", "H 1.266 -0.330 0.837", "H 1.558 0.103 2.265", "H 0.263 1.759 1.966", "H -0.275 1.288 3.355", "H -1.151 -0.376 0.805", "H -1.280 -1.335 2.008"], "saddle 1": ["F 1.312 1.528 -1.765", "Si 0.244 0.308 -1.258", "F -0.895 0.573 -2.538", "Si -1.004 1.670 0.242", "O 1.285 -0.133 0.197", "N 1.416 -1.532 0.453", "O -1.014 -1.464 -0.611", "O 3.640 1.075 0.614", "O -3.226 -1.274 1.066", "H 0.855 -0.816 -2.031", "H -0.201 2.839 0.730", "H -1.431 0.974 1.497", "H -2.263 2.282 -0.295", "H 1.651 -1.606 1.447", "H 2.241 -1.863 -0.061", "H -1.767 -1.354 0.016", "H -0.253 -1.846 -0.090", "H 2.755 0.661 0.416", "H 3.847 1.596 -0.175", "H -3.153 -0.463 1.596", "H -4.038 -1.154 0.550"], "intermediate 2": ["F -0.555 2.534 -0.044", "Si -0.485 0.814 0.198", "F -0.277 -0.965 0.298", "Si -2.213 0.839 1.864", "O -1.732 0.554 -1.062", "N -1.345 -0.118 -2.265", "O 0.801 0.764 -1.298", "O 1.937 -2.140 1.149", "O 3.045 -0.670 -0.874", "H 0.715 0.965 1.110", "H -2.928 -0.465 2.074", "H -1.712 1.191 3.238", "H -3.326 1.823 1.636", "H -1.646 -1.095 -2.178", "H -1.913 0.294 -3.010", "H 0.240 0.305 -2.009", "H 1.624 0.223 -1.142", "H 2.154 -1.823 2.039", "H 1.074 -1.714 0.928", "H 2.786 -1.221 -0.094", "H 3.758 -0.095 -0.555"], "saddle 2": ["F -1.328 2.463 -0.075", "Si -1.139 0.765 0.268", "F -0.876 -0.996 0.502", "Si 0.594 1.273 1.876", "O -2.427 0.353 -0.978", "N -1.931 -0.012 -2.254", "O 0.068 0.693 -1.164", "O 1.247 -2.491 1.008", "O 2.298 -0.901 -0.962", "H -2.276 0.765 1.278", "H 1.936 1.699 1.347", "H 0.202 2.405 2.785", "H 0.937 0.166 2.836", "H -2.152 -0.998 -2.434", "H -2.401 0.555 -2.968", "H -0.681 0.281 -1.971", "H 0.843 0.085 -1.068", "H 1.580 -2.286 1.895", "H 0.424 -1.953 0.915", "H 2.059 -1.511 -0.221", "H 3.021 -0.356 -0.616"], "intermediate 3": ["F -0.446 -2.529 -1.702", "Si 0.266 -0.957 -1.266", "F 0.991 -0.838 -2.847", "Si -1.793 0.038 -2.002", "O -0.509 -1.039 0.451", "N 0.354 -1.437 1.472", "O 1.020 0.629 -0.797", "O 0.508 0.859 3.047", "O -0.180 2.276 0.855", "H 1.464 -1.722 -0.702", "H -1.820 1.540 -2.070", "H -2.185 -0.374 -3.395", "H -3.018 -0.292 -1.196", "H 1.257 -1.736 1.049", "H 0.514 -0.640 2.142", "H 1.443 1.045 -1.561", "H -0.043 -2.239 1.983", "H 0.288 1.476 2.298", "H 1.402 1.107 3.328", "H 0.217 3.151 0.740", "H 0.271 1.683 0.173"], "saddle 3": ["F 0.955 -2.536 -0.272", "Si 0.129 -1.209 0.438", "F -0.581 0.212 1.077", "Si 2.628 -0.249 1.637", "O 0.586 -0.303 -1.048", "N 0.910 1.035 -0.899", "O -1.412 -1.765 -0.090", "O -1.532 2.379 -1.119", "O -2.906 0.044 -1.422", "H 0.288 -1.802 1.800", "H 3.911 0.580 1.603", "H 2.219 0.015 3.076", "H 3.260 -1.618 1.811", "H 0.045 1.633 -0.853", "H 1.479 1.320 -1.706", "H -1.372 -2.615 -0.551", "H 1.502 1.107 -0.024", "H -2.096 1.566 -1.199", "H -1.838 2.817 -0.310", "H -2.384 -0.641 -0.923", "H -3.790 0.029 -1.026"], "intermediate 4": ["F 1.197 2.843 0.021", "Si -0.299 2.107 0.404", "F -1.747 1.277 0.801", "Si 2.406 -2.385 2.291", "O 0.610 0.637 0.520", "N 0.006 -0.601 0.747", "O -0.961 2.511 -1.088", "O -2.353 0.588 -2.456", "O -0.854 -1.566 -1.721", "H -0.455 2.977 1.587", "H 3.074 -1.782 3.527", "H 2.140 -3.768 2.886", "H 3.692 -2.752 1.551", "H -0.823 -0.498 1.349", "H 0.746 -1.231 1.239", "H -0.358 3.002 -1.667", "H -2.340 0.815 -3.398", "H -1.879 1.328 -2.003", "H -0.292 -1.025 -0.171", "H -0.121 -1.670 -2.346", "H -1.389 -0.807 -2.071"], "saddle 4": ["F 1.347 2.822 -0.043", "Si -0.169 2.119 0.355", "F -1.655 1.366 0.759", "Si 2.416 -2.279 2.153", "O 0.697 0.645 0.549", "N 0.078 -0.582 0.827", "O -0.798 2.488 -1.164", "O -2.336 0.639 -2.456", "O -0.881 -1.567 -1.729", "H -0.313 3.045 1.498", "H 3.155 -1.649 3.317", "H 2.092 -3.634 2.751", "H 3.586 -2.656 1.266", "H -0.713 -0.442 1.466", "H 0.981 -1.312 1.365", "H -0.168 2.931 -1.753", "H -2.300 0.833 -3.404", "H -1.802 1.353 -2.025", "H -0.280 -0.993 -0.060", "H -1.490 -2.314 -1.634", "H -1.445 -0.813 -2.036"], "the products' complex": ["F -0.729 -2.729 -0.164", "Si 0.791 -1.969 -0.461", "F 2.301 -1.206 -0.777", "Si -2.436 0.597 1.592", "O -0.025 -0.994 -1.590", "N 0.590 0.119 -2.248", "O 0.900 -1.458 1.143", "O 1.291 1.263 1.667", "O 0.335 2.370 -0.713", "H 1.363 -3.271 -0.876", "H -2.082 1.926 2.146", "H -1.756 -0.466 2.371", "H -3.905 0.405 1.688", "H 1.576 -0.122 -2.397", "H 0.430 1.569 -1.319", "H 0.129 -1.709 1.674", "H 0.153 0.132 -3.174", "H -2.024 0.518 0.172", "H 1.184 0.303 1.493", "H 0.951 3.027 -1.072", "H 0.961 1.693 0.845"], "held point 2": ["F -3.324 -0.502 -1.160", "Si -1.968 0.107 -0.504", "F -1.586 -0.973 0.642", "Si -2.457 2.185 0.475", "O 1.915 -1.280 -0.141", "N 1.960 -0.146 -1.016", "O 0.313 -3.018 -1.173", "O 1.245 -0.540 2.217", "O 0.777 1.746 0.549", "H -0.943 0.021 -1.558", "H -1.876 3.271 -0.349", "H -3.936 2.340 0.503", "H -1.940 2.235 1.862", "H 1.415 -0.384 -1.854", "H 2.926 -0.054 -1.349", "H 0.872 -3.678 -1.605", "H 0.966 -2.345 -0.761", "H 1.535 -0.840 1.270", "H 2.065 -0.479 2.728", "H 0.806 1.182 1.346", "H 1.237 1.150 -0.123"], "intermediate 5": ["F -0.549 1.307 -2.047", "Si 0.937 1.198 -1.101", "F 2.434 1.048 -0.150", "Si -0.260 2.008 0.763", "O -0.888 -2.011 -0.249", "N -0.567 -1.890 1.138", "O 0.983 -0.471 -1.436", "O -2.767 -0.263 -1.454", "O 2.058 -1.002 1.779", "H 1.630 2.100 -2.055", "H -1.422 1.132 1.088", "H -0.826 3.357 0.465", "H 0.544 2.144 2.010", "H -0.699 -2.828 1.526", "H -1.301 -1.306 1.552", "H -0.187 -1.487 -0.716", "H 1.805 -0.889 -1.135", "H -2.272 -0.943 -0.953", "H -2.061 0.360 -1.719", "H 2.267 -0.274 1.164", "H 1.142 -1.290 1.529"], "saddle 5": ["F -1.627 -1.563 0.989", "Si -0.010 -0.980 1.206", "F 1.628 -0.217 1.245", "Si -0.759 0.805 2.581", "O -0.548 0.578 -0.314", "N 0.571 1.320 -0.687", "O 0.375 -2.187 2.393", "O -1.338 -0.785 -2.457", "O 0.860 0.551 -3.444", "H 0.430 -1.697 -0.034", "H -2.225 1.108 2.476", "H -0.542 0.628 4.061", "H -0.089 2.115 2.286", "H 0.405 2.328 -0.555", "H 0.816 1.148 -1.690", "H 1.250 -2.049 2.782", "H 1.373 1.038 -0.089", "H -1.087 -0.325 -1.602", "H -1.189 -1.727 -2.287", "H 0.094 -0.046 -3.262", "H 1.611 -0.043 -3.598"], "saddle 6": ["F 2.410 -0.614 1.316", "Si 1.387 0.407 0.309", "F 2.809 1.014 -0.511", "Si 1.205 -1.376 -1.294", "O -0.110 -0.295 1.217", "N -0.284 0.005 2.600", "O 0.306 1.488 -0.759", "O -2.299 -0.723 0.195", "O -1.883 0.784 -1.637", "H 1.452 1.515 1.339", "H 0.312 -2.525 -0.927", "H 0.725 -0.989 -2.666", "H 2.528 -2.034 -1.562", "H -0.025 0.994 2.711", "H 0.455 -0.511 3.090", "H -1.342 -0.548 0.689", "H 0.188 2.359 -0.349", "H -2.181 0.011 -0.768", "H -2.994 -0.372 0.774", "H -1.761 0.299 -2.469", "H -0.900 1.111 -1.297"]}, "run_times": ["search by a learned potential (OrbMol-v2) plus a model of solvation, 4 runs (5 to 21 atoms): 11 to 1,341 s each on 16 vCPUs (AMD EPYC).", "convergence of saddles, with the descents to their ends, by B3LYP-D4 in C-PCM water, in PySCF, 14 runs (21 atoms): 58 to 974 s each on 8 vCPUs (AMD EPYC, Intel Xeon).", "relaxation of the lowest candidates by B3LYP-D4 in C-PCM water, in PySCF, 7 runs (21 atoms): 130 to 492 s each on 8 vCPUs (AMD EPYC).", "vibrations by B3LYP-D4 in C-PCM water, in PySCF, 15 runs (21 atoms): 347 to 511 s each on 16 vCPUs (AMD EPYC, Intel Xeon).", "def2-TZVPD single points in PySCF, in four functionals in SMD water, and in ωB97M-V also in C-PCM and a vacuum, 23 runs (5 to 21 atoms): 28 to 883 s each on 4 vCPUs (AMD EPYC, Intel Xeon).", "search by a learned potential (OrbMol-v2) plus a model of solvation, 4 runs (5 to 8 atoms): 15 to 72 s each on 4 vCPUs (AMD EPYC).", "relaxation of the lowest candidates by B3LYP-D4 in C-PCM water, in PySCF, 7 runs (5 to 13 atoms): 15 to 147 s each on 4 vCPUs (AMD EPYC).", "vibrations by B3LYP-D4 in C-PCM water, in PySCF, 7 runs (5 to 13 atoms): 11 to 197 s each on 4 vCPUs (AMD EPYC)."]}